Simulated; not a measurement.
{"formula": "HfZn2", "space_group": "P6_3/mmc", "property": "plasma frequency and Fermi velocity", "method": {"name": "r²SCAN", "program": "The DFT code and BoltzTraP2 26.3.1", "known_error": "In our tests on 28 metals, its plasma frequencies missed the measured ones by 13% in the median and were mostly too high, most of all in the magnets Fe and FeSn, at 1.7 and 2.6 times the measured."}, "notes": ["BoltzTraP2 interpolated the bands from 416 irreducible k-points. The sums over the Fermi surface are at 300 K, without spin–orbit coupling. The plasma frequency is Drude's, unscreened. All electrons are taken to have one mean free path λ, which isn't calculated. Correlations that make electrons heavier are left out.", "The remaining notes are on the crystal's structure and ground state.", "A crystal with this formula and space group has been made, but this one began from another, predicted structure, and needn't have the same arrangement of atoms."], "structure": {"cell": {"a": 4.223, "c": 6.431}, "sites": [["Hf", "2b", 0, 0, 0.25], ["Zn", "4f", "1/3", "2/3", 0.0304]], "relaxed_in": "r²SCAN", "starting_structure": "a calculated one from the Alexandria database"}, "values": {"plasma_frequency_eV": 3.06, "rms_fermi_velocity_1e5_m_per_s": 5.44, "resistivity_times_mean_free_path_1e-16_ohm_m2": 29.6, "lowest_plasma_frequency_eV": 2.22, "highest_plasma_frequency_eV": 3.41, "resistivity_times_mean_free_path_along_best_axis_1e-16_ohm_m2": 24.2, "resistivity_times_mean_free_path_along_worst_axis_1e-16_ohm_m2": 53.9}, "ground_state": {"method": "r²SCAN", "program": "dft", "energy_above_hull_meV_per_atom": 0, "magnetic_order": "none"}, "notes_on_the_results": {"notes": ["The plasma frequency is 3.41 eV in the ab plane and 2.22 along c, with a root mean square of 3.06. On their own k-mesh, these sums have 0.20 states per eV and atom at the Fermi level.", "The resistivity times λ is 24.2 × 10⁻¹⁶ Ω m² in the ab plane and 53.9 along c, with a harmonic mean of 29.6."]}, "run_times": {"this_property": ["r²SCAN single point with band energies, 4 runs (6 atoms, 486 k-points): from 12 s (bands at 64 k-points) to 28 s (bands at 320 k-points) on 4 vCPUs (Intel Xeon), summing to 84 s.", "r²SCAN single point with band energies (6 atoms, 486 k-points, bands at 416 k-points): 11 s on 16 vCPUs (Intel Xeon).", "BoltzTraP2, band interpolation and Boltzmann transport, 3 runs (6 atoms): from 6 s (4 bands, 64 irreducible k-points) to 7 s (5 bands, 416 irreducible k-points) on 4 vCPUs (AMD EPYC), summing to 20 s.", "Together these used 9.9 vCPU-minutes."]}}